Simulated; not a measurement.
{"property": "binding of a point defect to a dislocation", "host": "InP", "host_structure": "zinc-blende", "dislocation": "30° Shockley partial", "burgers_vector": "1/6⟨112⟩, 2.41 Å long", "line": "⟨110⟩", "glide_plane": "{111}", "core": "In core", "form": "glide set, with its core atoms paired along the line", "defect": "Se in place of P", "series": ["Substitutes for P, and its vacancy, at the 30° Shockley partial (In core) in InP, by defect", "Se in place of P at the dislocations of InP, by dislocation"], "definition": "The defect's energy in the perfect crystal less that at its best place found at the core, each over the same cell without it, so that a positive value means attraction. The defect is defined by the atoms added and removed, and may take any shape. The main value has the Fermi level 65% of the way up each method's own gap, which is about as near to the middle as the clean cores stay neutral in HSE06, and on each side the charge that HSE06 makes stable there, among those found. The cores' own bands keep their filling.", "cell": "A periodic cell of 576 atoms, 16.7 Å long along the line, has two straight dislocations of opposite sign, joined by a ribbon of intrinsic stacking fault. Each lies 20 Å from the nearest other, and the cell was strained to cancel its mean stress, except along the line. The two cores are chemically unlike, and can carry opposite charges, which shifts each one's electrostatic potential. One dislocation takes the defect.", "method": "Plane-wave PAW DFT in our DFT code, at 0 K, with no vibrations or spin–orbit coupling. Every run has a cutoff of 330 eV (the middle of its fade, and below the program's default for many elements) and Gaussian smearing of 0.01 eV. r²SCAN relaxed the structures, at its own lattice. The values in HSE06 and a dielectric-dependent r²SCAN hybrid (10.3% exact exchange, which is 1/ε∞ in r²SCAN) are single points on those. Each supercell's energy follows our DFT code's search for lower electronic states, magnetic ones included. The reference is a perfect supercell of 576 atoms with the same length along the line. Forces are under 0.02 eV/Å, at the k-point (¼, ¼, ¼). Charged cells have Kumagai and Oba's correction, with r²SCAN's static permittivity (a mean of 12.7), and the two cells are aligned by the potential at the atoms farthest from the cores. A charge counts only where our own test finds its carriers bound to the defect, and not spread through the cell or along a core. A carrier that only a hybrid's own relaxation would trap is missed.", "search": "At the core the learned potential PET-MAD made 68 relaxations, from unlike sites and from random leaps. At each charge of the main search another learned potential relaxed 48 starts. DFT relaxed 23 structures: the lowest of those and some sites picked for their strain or bonding, and at other charges its own lowest and some with a bond opened. The perfect crystal was searched likewise, with 4 in DFT.", "known_errors": "This kind of calculation missed its small check against measurements. In Si, r²SCAN binds neutral O 44% and neutral B 90% more strongly than measured, and neutral Au 53% more weakly, though measurements average over sites. A weaker check of sites, mostly against images of nitride alloys, passed with 9 of 10: in eight cases in GaN, AlN and diamond (four from one experiment) r²SCAN puts the solute on the observed side of the core, as its size alone would, and in GaN it picks the dislocation that gathers more Al, but not the one that gathers more Mg. Binding energies in other hosts, and the charge levels, are unchecked. In 15 repeats, a cell with 1.8 times the atoms changed r²SCAN's binding by 0.025 eV (3%) on average, and by up to 0.08 eV (20%) for a charged dopant in GaAs. In 5, a longer line changed it by 0.016 eV (1%) on average. In 29 random cases, two searches from different seeds, one twice as wide and neither with exchanges of atoms, gave main values within 0.05 eV in 25. For a vacancy and an interstitial in SiC they differed by 0.6 and 0.7 eV (19 and 66%). In 6 cases the energy at some charge differed by over 0.1 eV, so the other charges and the levels are less sure. On 67 bindings in 14 semiconductors, r²SCAN in VASP differed by 0.024 eV (2%) on average, and at most by 0.18 eV (43%), for Cu in InP. That leaves out five in which VASP ended in another spin state, and those in which it gave no value. In 58 tests of r²SCAN, PBEsol and RPBE on small cells, these settings gave forces within 0.5% of those at 600 eV with the default cores.", "doubts": ["A charged defect's binding here includes the electrostatic potential of a charged line, which depends on the distance to the other core, and in a real crystal on its screening."], "charge": {"at_the_core": 1, "in_the_perfect_crystal": 1}, "binding_energy_eV": {"r²SCAN": 0.29, "HSE06": 0.29, "dielectric-dependent r²SCAN hybrid": 0.3}, "agreement": "All find attraction. They span 0.01 eV, or 3% of their mean size.", "by_charge": {"+3": {"r²SCAN at the core": "4 In at 2.70–2.77 Å, 0.0 μB, but not stable while the clean core is neutral, so the core itself may hold these carriers", "r²SCAN in the perfect crystal": "not calculated"}, "+2": {"r²SCAN at the core": "4 In at 2.70–2.76 Å, 1.0 μB, but not stable while the clean core is neutral, so the core itself may hold these carriers", "r²SCAN in the perfect crystal": "not calculated"}, "+1": {"r²SCAN at the core": "4 In at 2.70–2.75 Å, 0.0 μB", "r²SCAN in the perfect crystal": "4 In at 2.73 Å, 0.0 μB", "binding_eV": {"r²SCAN": 0.29, "HSE06": 0.29}}, "0": {"r²SCAN at the core": "leaves electrons in a band", "r²SCAN in the perfect crystal": "leaves electrons in a band"}, "−1": {"r²SCAN at the core": "leaves electrons in a band", "r²SCAN in the perfect crystal": "leaves electrons in a band"}}, "charge_levels": {"about": "Transitions between the charges that count, in eV above the perfect crystal's valence edge, so with no shallow, hydrogen-like ones. HSE06 has only the charges that r²SCAN makes stable in or near its gap, at the core or in the crystal. The core's are given only within the window in which the clean core stays neutral, as judged by the clean array's bands and by opening a bond to trap two carriers.", "r²SCAN": {"crystal's_gap": 1.03, "in_the_perfect_crystal": "none found", "window": [0.56, 1.01], "at_the_core": "none found", "binding_eV_with_the_Fermi_level_at_the_window's_ends": [0.29, 0.29]}, "HSE06": {"crystal's_gap": 1.36, "in_the_perfect_crystal": "none found", "window": [0.83, 1.33], "at_the_core": "none found", "binding_eV_with_the_Fermi_level_at_the_window's_ends": [0.29, 0.29]}}, "by_place": {"about": "r²SCAN's binding at each unlike place that it relaxed, with the charge +1 there and in the perfect crystal.", "columns": ["x from the core's middle (Å)", "y", "the clean site's volume (% over the crystal's)", "nearest atoms", "binding (eV)"], "rows": [[2.4, -0.4, 0.0, "4 In at 2.70–2.75 Å", 0.29], [0.1, 3.3, 0.0, "4 In at 2.68–2.74 Å", 0.29], [-2.0, -0.2, 6.9, "4 In at 2.71–2.78 Å", 0.29], [-2.2, -0.3, -0.8, "4 In at 2.69–2.74 Å", 0.29], [2.2, -0.3, 7.3, "4 In at 2.72–2.77 Å", 0.28], [-0.4, -3.6, 3.9, "4 In at 2.70–2.89 Å", 0.14], [-1.1, 6.7, -2.0, "4 In at 2.70–2.72 Å", 0.1], [9.2, -10.5, 0.0, "4 In at 2.73–2.74 Å", 0.0, "between the dislocations"], [2.5, -0.4, 0.0, "4 In at 2.68–2.81 Å", -0.72], [2.3, -0.3, 0.0, "4 In at 2.71–2.78 Å", -0.84]]}, "structures_in_r²SCAN": {"about": "Of the main states. Atoms are given in Å from the guest, with z along the line, and at the core y normal to {111}. The crystal's nearest neighbours are 2.56 Å apart. A Löwdin charge depends on its basis, and suits only a comparison of the two places.", "clean_core": {"period_ang": 8.35, "in_8.35_ang_of_line": {"rings_of_3_4_5_or_7_atoms": {"5": 3}, "atoms_without_their_four_usual_neighbours": {"In bonded to 1 In and 3 P": 2}}, "shortest_and_longest_bonds_ang": {"In–P": [2.51, 2.65], "In–In": [2.8, 2.8]}, "least_and_greatest_bond_angle_deg": [89, 128]}, "at_the_core": {"ang_from_the_core's_middle": 2.5, "side": "level with its middle", "clean_site's_Voronoi_volume_percent_over_the_crystal's": 0.0, "clean_site's_neighbours": {"In": 4}, "electron's_potential_energy_at_the_clean_site_over_the_far_atoms'_eV": 0.31, "nearest_atoms": "4 In at 2.70–2.75 Å", "ang_off_its_site": 0.07, "host_atoms_that_moved_over_0.3_bonds": 0, "Lowdin_charge_e": -0.2, "moment_added_to_the_cell_muB": 0.0, "charge_correction_eV": 0.06, "atoms": ["Se 0.00 0.00 0.00", "In -2.39 1.20 -0.41", "In 1.15 0.93 -2.29", "In 1.10 1.04 2.27", "In -0.47 -2.66 -0.51", "P 0.74 -3.35 1.63", "P 3.42 0.06 1.97", "P 1.20 3.47 -1.92", "P 3.49 0.03 -2.25", "In -2.39 1.16 -3.21", "P -0.30 0.10 4.15", "P -0.29 0.09 -4.24", "P 0.78 -3.35 -2.61", "P -2.34 3.61 0.39", "In 3.19 -2.50 1.71", "P 1.21 3.57 2.28", "In 0.04 4.41 0.19", "In -0.50 -2.43 3.71", "P -2.95 -3.24 -0.95", "P -4.44 0.11 0.70"]}, "in_the_perfect_crystal": {"nearest_atoms": "4 In at 2.73 Å", "ang_off_its_site": 0.0, "host_atoms_that_moved_over_0.3_bonds": 0, "Lowdin_charge_e": -0.18, "moment_added_to_the_cell_muB": 0.0, "charge_correction_eV": 0.06, "atoms": ["Se 0.00 0.00 0.00", "In -1.29 0.91 2.23", "In -1.29 0.91 -2.23", "In 2.58 0.91 0.00", "In 0.00 -2.73 0.00", "P 0.01 -0.01 -4.19", "P 0.01 -0.01 4.20", "P 1.22 -3.42 -2.11", "P -1.21 3.44 -2.09", "P 3.63 -0.01 -2.11", "P 3.63 -0.01 2.11", "P -3.64 -0.01 2.09", "P -2.44 -3.42 0.00", "P -3.64 -0.01 -2.09", "P 2.41 3.44 0.00", "P 1.22 -3.42 2.11", "P -1.21 3.44 2.09"]}}, "run_times": ["r²SCAN relaxation of the host alone in the dipole's cell, with a search for lower electronic states, in our DFT code (576 atoms): 53 s on one H100.", "a search of a defect's sites and shapes, with the learned potential PET-MAD, 2 runs (576 atoms): 279 to 305 s each on 16 vCPUs (AMD EPYC).", "r²SCAN relaxation of the defect in the dipole's cell, with a search for lower electronic states, in our DFT code, 23 runs (576 atoms): 56 to 169 s each on one H100.", "relaxations with a learned potential, and not DFT, 8 runs (576 atoms): 3 to 9 s each on one shared H100.", "r²SCAN relaxation of the host after the guest has left, in the dipole's cell, with a search for lower electronic states, in our DFT code (576 atoms): 75 s on one H100.", "HSE06 single point of the defect in the dipole's cell, with a search for lower electronic states, in our DFT code, 3 runs (576 atoms): 145 to 146 s each on one H100.", "HSE06 single point of the host alone in the dipole's cell, with a search for lower electronic states, in our DFT code (576 atoms): 116 s on one H100.", "r²SCAN relaxation of carriers that the clean core traps, in the dipole's cell, with a search for lower electronic states, in our DFT code, 2 runs (576 atoms): 49 to 128 s each on one H200.", "HSE06 single point of carriers that the clean core traps, in the dipole's cell, with a search for lower electronic states, in our DFT code (576 atoms): 108 s on one H200.", "dielectric-dependent r²SCAN hybrid single point of the defect in the dipole's cell, with a search for lower electronic states, in our DFT code (576 atoms): 184 s on one H100.", "dielectric-dependent r²SCAN hybrid single point of the host alone in the dipole's cell, with a search for lower electronic states, in our DFT code (576 atoms): 146 s on one H200.", "r²SCAN relaxation of the host alone in the perfect supercell, with a search for lower electronic states, in our DFT code (576 atoms): 46 s on one H100.", "r²SCAN relaxation of the defect in the perfect supercell, with a search for lower electronic states, in our DFT code, 4 runs (576 atoms): 55 to 66 s each on one H100.", "HSE06 single point of the defect in the perfect supercell, with a search for lower electronic states, in our DFT code (576 atoms): 143 s on one H100.", "HSE06 single point of the host alone in the perfect supercell, with a search for lower electronic states, in our DFT code (576 atoms): 111 s on one H200.", "dielectric-dependent r²SCAN hybrid single point of the defect in the perfect supercell, with a search for lower electronic states, in our DFT code (576 atoms): 184 s on one H100.", "dielectric-dependent r²SCAN hybrid single point of the host alone in the perfect supercell, with a search for lower electronic states, in our DFT code (576 atoms): 148 s on one H200."]}